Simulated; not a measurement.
{"formula": "Li2CdSiS4", "space_group": "Pmn2_1", "property": "point defect", "of": {"defect": "Si vacancy"}, "method": {"name": "r²SCAN supercell at one k-point, searched from several starting structures in PBEsol, corrected for its size, and set against HSE06's band edges", "program": "VASP 6.6.1, with our DFT code for the band edges and the permittivity, and pydefect 0.10.1 for the correction"}, "notes": ["Charges from +4 to −4 were calculated, in a supercell of 64 atoms whose images lie 12.0 Å apart. There, at one mean-value k-point, away from Γ, VASP relaxed 58 defect structures with PBEsol, and then, with r²SCAN, the best at each charge that the defect held. A relaxation stops, often at its first step in the second functional, once it is predicted to gain under 4 meV more in the first or 8 meV in the second, and that gain is counted. One that runs out of steps may have up to 50 meV left. The size correction (after Kumagai and Oba) uses a static permittivity of 6.3 to 8.1 by axis.", "The remaining notes are on the crystal's structure and ground state.", "The gap in r²SCAN is typically 20 to 30% too narrow, by our tests."], "caution": "Some of these results are doubtful; see the notes after them.", "values": {"host_band_gap_eV": 3.87, "stable_charges": [2, 1, 0, -2, -4], "further_charges_may_be_stable": true, "transition_levels": [{"charges": "+2/+1", "above_valence_band_eV": 1.39, "below_conduction_band_eV": 2.48}, {"charges": "+1/0", "above_valence_band_eV": 1.57, "below_conduction_band_eV": 2.3}, {"charges": "0/-2", "above_valence_band_eV": 1.84, "below_conduction_band_eV": 2.02}, {"charges": "-2/-4", "above_valence_band_eV": 3.65, "below_conduction_band_eV": 0.22}], "formation_energy_with_fermi_level_at_valence_band_top_eV": {"+3": -0.26, "+2": -0.52, "+1": 0.86, "0": 2.43, "-1": 4.65, "-2": 6.12, "-3": 9.99, "-4": 13.41}, "formation_energy_with_fermi_level_in_mid_gap_eV": 2.25, "growth_for_these_energies": {"favours_the_defect": "most", "chemical_potentials_from_elements_at_0_K_eV": {"Si": -2.91}, "in_equilibrium_with": ["elemental S", "solid Li₄SiS₄ (structure by analogy)", "solid CdS from the Materials Project"]}, "opposite_growth": {"chemical_potentials_from_elements_at_0_K_eV": {"Si": 0.0}, "in_equilibrium_with": ["elemental Si"], "adds_to_formation_energy_eV": 2.91}, "unpaired_electrons": {"+2": 0, "+1": 1, "0": 0, "-2": 0, "-4": 0}}, "structure": {"cell": {"a": 7.662, "b": 6.801, "c": 6.342}, "sites": [["Li", "4b", 0.2457, 0.1702, 0], ["Cd", "2a", 0, 0.3554, 0.4998], ["Si", "2a", 0, 0.6756, 1.0006], ["S", "2a", 0, 0.3761, 0.903], ["S", "2a", 0, 0.6947, 0.3361], ["S", "4b", 0.223, 0.8282, 0.8825]], "relaxed_in": "r²SCAN", "starting_structure": "a calculated one from the Open Quantum Materials Database"}, "ground_state": {"method": "r²SCAN", "program": "our DFT code", "energy_above_hull_meV_per_atom": 0, "magnetic_order": "none"}, "notes_on_the_results": {"notes": ["Aligned by the mean electrostatic potential, HSE06's valence-band top lies 0.46 eV below r²SCAN's, and its conduction-band bottom 0.17 eV above r²SCAN's, whose gap is 3.23 eV with the supercell's settings. Unless it is said below, a deep level stays put while those edges move, so its depth changes by that edge's shift.", "The level (0/−2) takes more than one electron at once (negative U), and there the charge −1 lies 0.38 eV higher. The level (−2/−4) takes more than one electron at once (negative U), and there the charge −3 lies 0.23 eV higher.", "At a charge of −4, one Cd atom nearby moves 3.5 Å, into the empty site, and then has 4 S at 2.42 to 2.58 Å. At a charge of −2, one Cd atom nearby moves 2.1 Å towards the site, and then has 5 S at 2.60 to 2.83 Å and 1 Li at 3.06 Å, while one other Cd atom moves 2.1 Å towards the site, and two S have formed a bond of 2.10 Å. At a charge of 0, one S atom nearby moves 1.8 Å towards the site, and then has 2 S at 2.07 Å. At a charge of +1, with one unpaired electron and 86% of the atoms' spin on two S, one S atom nearby moves 2.0 Å, into the empty site, and then has 2 S at 2.06 Å. At a charge of +2, one S atom nearby moves 1.7 Å towards the site, and then has 2 S at 2.01 to 2.07 Å, while one other S atom moves 1.6 Å towards the site, and 4 atoms have between them formed 3 S–S bonds of 2.01 to 2.08 Å.", "At a charge of −1 the defect can capture a hole from the valence-band top, which frees 2.22 eV. Its luminescence isn't settled, since with the atoms held the charge of 0 didn't stay on the defect, so these numbers are only for information. The atoms then rearrange, by 38.9 amu^½ Å in mass-weighted distance, and give 1.70 eV to phonons, so the emission peaks at 0.52 eV. Of that relaxation, 0.12 eV is the correction for the cell's size, mostly for the ions' polarisation beyond it. The motion and its forces are only those within the cell. An atom moves by 1.5 Å or more, so that distance is too long if a like site lies nearer. By the forces that set off that motion, the phonons' mean energy is 9 meV, and so the Huang–Rhys factor is 187. That makes the band 0.29 eV wide at half its height in the cold, and 0.70 eV at 300 K. The two states' parabolas cross 0.04 eV up, which is the classical barrier to capture without light. Any error in HSE06's gap passes into these energies. This capture is at the level (0/−1), 2.22 eV above the valence-band top and 1.64 eV below the conduction-band bottom. That isn't among the levels above, since the state at a charge of −1 misses being stable by 0.38 eV where it comes nearest. In that state, with one unpaired electron and 93% of the atoms' spin on two S, one Cd atom nearby moves 2.1 Å towards the site, and then has 5 S at 2.59 to 2.84 Å and 1 Li at 3.05 Å, while one other Cd atom moves 2.1 Å towards the site, and two S have formed a bond of 2.09 Å.", "At a charge of −2 or above, the vacancy's holes can bond the anions around it in many ways. So further starting structures brought those anions together, or moved one towards the empty site. The most promising new structures, if any, were also relaxed in r²SCAN, and count where it finds them clearly lower. A still lower one isn't ruled out. That near the conduction-band bottom, and at so high a charge, (−2/−4) may not lie in the gap at all, given the error of the correction for the cell's size.", "With the Fermi level at the conduction-band bottom, Li on Si's site and a distant vacancy of Li together cost 1.1 eV less, so there this vacancy may turn into such a pair.", "With the Fermi level at the valence-band top, the formation energy is 0.64 eV at a charge of +4. By these runs that charge is never stable, and in a larger cell the defect may not keep it.", "With the Fermi level less than 0.26 eV above the valence-band top, or less than 0.81 eV below the conduction-band bottom, its energy is below zero, so it would form until it had pushed the Fermi level back.", "The size correction reaches 4.3 eV, so the energy at a charge of +3, −3 and −4 is less sure. The charge +1 is stable by only 0.09 eV, which is within this method's error, so it may not be stable at all. At a charge of −4 it has in effect become Cd on Si's site beside a vacancy of Cd. No barrier to that change was calculated, so a plain vacancy may persist, with other levels. Only the nearest neighbours are listed, so longer bonds may be left out. HSE06 often makes so wide a gap too narrow, by a few tenths of an eV or, in the widest, by over 2 eV, so levels may lie further from one edge or both than is given, and one just inside the true gap may be missed. The edges' error also passes into the formation energies of charged states, and of those with a shallow or localised carrier."], "on_the_method": {"known_error": "This sort of defect wasn't checked systematically, but donors' levels deeper than 0.1 eV were 0.4 eV from measured ones on average, and anion vacancies' 0.6 eV; formation energies were 0.5 eV off for Schottky and Frenkel pairs, nearly all in halides, and a like calculation of neutral oxygen vacancies was 0.8 eV off."}}, "run_times": {"this_property": ["Our DFT code, r²SCAN single point (16 atoms, 36 k-points): 9 s on 4 vCPUs (AMD EPYC 9R45).", "Our DFT code, HSE06 single point with band energies (16 atoms, 3×3×3 k-mesh, bands at 2 k-points): 56 s on 16 vCPUs (AMD EPYC).", "Our DFT code, r²SCAN single point with band energies (16 atoms, 64 k-points, bands at 4 k-points): 23 s on 4 vCPUs (AMD EPYC).", "Our DFT code, r²SCAN DFPT Γ-point phonons, permittivity and Born charges with their ground state (16 atoms, 36 k-points, further k-points of its own for the field's response): 6 s on one H100 GPU.", "pydefect, finite-size charge corrections, 56 runs: 2 to 3 s each on 4 vCPUs, summing to 2.2 min.", "Its runs, timed or not, include those on the perfect crystal, and any on an element, but not those behind its hull of competing phases."]}}